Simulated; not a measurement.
{"formula": "La2ScPt2", "space_group": "P4/mbm", "property": "Bader charges", "method": {"name": "r²SCAN, with Bader's analysis of the density", "program": "our DFT code", "known_error": "In our tests on over 100 crystals, our DFT code's and VASP's mean charges of an element differed by 0.01 e in the median, and by about 0.3 e at most, in perchlorates, where our DFT code's match a calculation with all the electrons."}, "notes": ["A Bader charge is not an oxidation state: in a salt it's usually smaller, and in an alloy it also counts how the atoms share the space.", "Our own script averages the atoms' charges, and gives any maximum of the density on a bond between two like atoms of a non-metal or metalloid to those atoms.", "Electrons between the atoms, as in an electride, count as an atom's unless the density has a maximum there.", "The values leave out spin–orbit coupling."], "caution": "The crystal's structure or ground state is in some doubt; see the notes after the results.", "values": {"mean_charges_e": {"La": 1.35, "Sc": 0.97, "Pt": -1.84}, "mean_basin_volumes_Å3": {"La": 22.5, "Sc": 18.9, "Pt": 30.3}}, "structure": {"cell": {"a": 7.707, "c": 4.196}, "sites": [["La", "4g", 0.168, 0.668, 0], ["Sc", "2b", 0, 0, 0.5], ["Pt", "4h", 0.3595, 0.8595, 0.5]], "relaxed_in": "r²SCAN", "starting_structure": "a calculated one from the Alexandria database"}, "ground_state": {"method": "r²SCAN", "program": "our DFT code", "energy_above_hull_meV_per_atom": 84, "magnetic_order": "ferromagnetic", "kind_of_order_is_decided_in_this_method": false}, "notes_on_the_results": {"notes": ["The remaining notes are on the crystal's structure and ground state.", "The magnetic order is undecided, since the lowest states are too close to rank with confidence. DFT often gives a metal weak moments that the real one lacks, so this one's may not be real.", "The moments vanish in a run with spin–orbit coupling, so the magnetic order that is given may exist only without it."]}, "run_times": {"this_property": ["Our DFT code, r²SCAN single point with Bader charges (10 atoms, 350 k-points, spin-polarised): 45 s on 16 vCPUs (AMD EPYC)."]}}